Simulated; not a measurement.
{"formula": "CdMoPoO6", "space_group": "P-42_1m", "property": "refractive index and optical absorption", "method": {"name": "r²SCAN+rVV10 by independent particles, moved to HSE06's gap, without excitons, local fields, phonons or spin–orbit coupling", "program": "dft", "known_error": "In our tests on 54 crystals with direct gaps over 1.2 eV, it missed the refractive index measured below the gap by 3% on average, while Abbe numbers were about a quarter too high, and absorption near the edge was often only half the measured."}, "notes": ["Local fields would lower the index and the absorption most for light polarised perpendicular to its layers. In our tests on four layered semiconductors, that index less the one within the layers was 0.2 to 0.6 too high, so a large birefringence may be half the real one, and a small one many times too small or of the wrong sign. If p, d or f levels of Po form a band edge, spin–orbit coupling mixes them, which can brighten a weak or forbidden transition, though not one that parity forbids.", "The onsets share the error of HSE06's gap. In our tests on 35 oxides of early transition metals to which it gave over 4 eV, HSE06's gap was always wider than the measured one, mostly an edge of absorption, by 1.0 eV on average.", "Coordinates of k are in the reciprocal axes of the conventional cell.", "The remaining notes are on the crystal's structure and ground state.", "Nearly all the compounds of Po from which the hull is built are copies of like elements' compounds, so a missing competing phase is likelier than usual.", "In a wide-gap oxide of Ti, V, Nb, Ta, Mo or W, the gap in r²SCAN+rVV10 is typically 0 to 15% below the measured edge of absorption, by our tests.", "With spin–orbit coupling a gap in r²SCAN+rVV10 is usually too narrow, so it needn't be nearer the real one than the gap without."], "caution": "Some of these results are doubtful; see the notes after them.", "structure": {"cell": {"a": 5.325, "c": 8.84}, "sites": [["Cd", "2a", 0, 0, 0], ["Mo", "2c", 0, 0.5, 0.3145], ["Po", "2c", 0, 0.5, 0.7234], ["O", "4e", 0.1794, 0.6794, 0.4374], ["O", "4e", 0.2871, 0.7871, 0.7861], ["O", "4e", 0.2968, 0.7968, 0.129]], "relaxed_in": "r²SCAN+rVV10", "starting_structure": "a guess, made by putting other elements into another crystal's structure, with its cell estimated from like compounds, by learned potentials and a fit to DFT's volumes"}, "values": {"refractive_index_at_long_wavelengths": 2.2, "electronic_permittivity": 4.83, "refractive_index_at_589_nm": 2.27, "refractive_index_at_589_nm_by_polarisation": {"across c": 2.3, "along c": 2.2}, "birefringence_at_long_wavelengths": 0.084, "birefringence_at_589_nm": 0.098, "abbe_number": 23, "onset_of_direct_absorption_at_1_per_μm_eV": 4.35, "onset_above_band_gap_eV": 0.26, "onset_of_direct_absorption_at_10_per_μm_eV": 4.47, "direct_absorption_at_589_nm_per_μm": 0, "efficiency_of_an_ideal_solar_cell_0.5_μm_thick_by_direct_absorption_percent": 0.0}, "ground_state": {"method": "r²SCAN+rVV10", "program": "dft", "energy_above_hull_meV_per_atom": 18, "magnetic_order": "none"}, "notes_on_the_results": {"notes": ["Every transition is moved up by 0.96 eV, which makes the least direct gap 4.32 eV, as in HSE06. The band gap in HSE06 is 4.09 eV, and without phonons nothing is absorbed between the two.", "The transition across r²SCAN+rVV10's least direct gap, at a point near k = (0.37, 0, 0.5), is weak: its Kane energy 2|p|²/m is 0.10 eV, as a mean over polarisations (0.01 across c and 0.28 along c). The first transition at that point whose mean Kane energy is 1 eV or more lies 0.60 eV higher.", "The polarisations' onsets lie close together: their spread, from where one reaches 1 per μm to where all do, is 0.05 eV.", "Up to 11 eV, the mean ε₂, smoothed by 0.1 eV, has peaks of 4.4 at 5.0 eV, 6.2 at 5.9 eV and 6.8 at 7.9 eV.", "Spin–orbit coupling, which is left out, narrows the least direct gap by 0.16 eV, and may move the onsets by as much."]}, "run_times": {"this_property": ["HSE06 single point with band energies (18 atoms, 32 k-points, bands at 3 k-points): 62 s on 16 vCPUs (Intel Xeon).", "r²SCAN+rVV10 single point with independent-particle optics, 2 runs (18 atoms, 64 k-points): 66 s (1 k-point for the optics, 39 empty bands) and 11 min (65 empty bands, k·p interpolation between the k-points) on 4 vCPUs (Intel Xeon).", "Together these used 67 vCPU-minutes."]}}